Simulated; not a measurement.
{"formula": "RbCdAlF6", "space_group": "Imma", "property": "refractive index and optical absorption", "method": {"name": "r²SCAN by independent particles, moved to HSE06's gap, without excitons, local fields, phonons or spin–orbit coupling", "program": "dft", "known_error": "In our tests on 54 crystals with direct gaps over 1.2 eV, it missed the refractive index measured below the gap by 3% on average, while Abbe numbers were about a quarter too high, and absorption near the edge was often only half the measured."}, "notes": ["The onsets rest on HSE06's gap, which is too narrow in such halides, and leave out excitons, which lower a real edge and so take back part of that error. In our tests on five, that gap lay from 1.5 eV under the measured edge of absorption to 0.3 above it.", "The remaining notes are on the crystal's structure and ground state.", "The gap of a halide in r²SCAN is typically 25 to 35% too narrow, by our tests."], "caution": "The crystal's structure or ground state is in some doubt; see the notes after the results.", "structure": {"cell": {"a": 7.183, "b": 7.478, "c": 9.969}, "sites": [["Rb", "4e", 0, 0.25, 0.5988], ["Cd", "4a", 0, 0, 0], ["Al", "4c", 0.25, 0.25, 0.25], ["F", "4e", 0, 0.25, 0.237], ["F", "4e", 0, 0.25, 0.89], ["F", "16j", 0.2422, 0.0807, 0.3777]], "relaxed_in": "r²SCAN", "starting_structure": "a calculated one from the Alexandria database"}, "values": {"refractive_index_at_long_wavelengths": 1.43, "electronic_permittivity": 2.05, "refractive_index_at_589_nm": 1.44, "refractive_index_at_589_nm_by_polarisation": {"along a": 1.44, "along b": 1.44, "along c": 1.43}, "birefringence_at_long_wavelengths": 0.008, "birefringence_at_589_nm": 0.008, "abbe_number": 96, "onset_of_direct_absorption_at_1_per_μm_eV": 7.74, "onset_above_band_gap_eV": 0.99, "onset_of_direct_absorption_at_10_per_μm_eV": 8.11, "direct_absorption_at_589_nm_per_μm": 0, "efficiency_of_an_ideal_solar_cell_0.5_μm_thick_by_direct_absorption_percent": 0.0}, "ground_state": {"method": "r²SCAN", "program": "dft", "energy_above_hull_meV_per_atom": 8, "magnetic_order": "none"}, "notes_on_the_results": {"notes": ["Every transition is moved up by 1.38 eV, which makes the least direct gap 6.75 eV, as in HSE06. That is also its band gap.", "The transition across r²SCAN's least direct gap, at Γ, is forbidden or nearly so: its Kane energy 2|p|²/m is under 0.01 eV. The first transition at that point whose mean Kane energy is 1 eV or more lies 1.05 eV higher.", "Direct absorption that is under 1 per μm, but can still matter in a thick piece, begins at the least direct gap of 6.75 eV.", "Some polarisation reaches 1 per μm at 7.62 eV, and at 7.78 eV all of them do, a spread of 0.16 eV. By axis, it is first reached at 7.78 eV along a, 7.62 eV along b and 7.73 eV along c.", "Up to 14 eV, the mean ε₂, smoothed by 0.1 eV, has peaks of 0.87 at 8.9 eV and 1.2 at 13.5 eV.", "The remaining notes are on the crystal's structure and ground state.", "The crystal lies 8 meV per atom above another structure of this formula, one built by analogy with a form of RbCuAlF₆, in space group Pnma."]}, "run_times": {"this_property": ["HSE06 single point with band energies (18 atoms, 3×3×3 k-mesh, bands at 5 k-points): 24 s on 16 vCPUs (AMD EPYC).", "r²SCAN single point with independent-particle optics (18 atoms, 4×4×4 k-mesh, 131 bands, k·p interpolation between the k-points): 47 s on 4 vCPUs (AMD EPYC).", "r²SCAN single point with independent-particle optics (18 atoms, 4×4×4 k-mesh, 1 k-point for the optics, 36 empty bands): 13 s on 4 vCPUs (AMD EPYC).", "Together these used 10 vCPU-minutes."]}}